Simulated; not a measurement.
{"step": "HCO* → CO* + H*", "face": "Rh(211)", "about": "Part of a network of reactions for the thermal atomic layer deposition of Rh on itself. The slab was cut from the crystal at rev-vdW-DF2's lattice (a = 3.811 Å), and is 8.4 Å thick, with its lowest 50% of atoms held. It has (111) terraces three atoms wide, between (100) steps. In rev-vdW-DF2's tests of this slab with Cl, CO and an adatom, a finer k-mesh than the energies' moved an energy of adsorption by up to 0.02 eV (1.3%), a wider cell (where the site was the same) by 0.006 eV (0.4%), and more held layers by 0.03 eV (1.7%), where the percentages are of those energies' mean size. The clean slab has no moment in rev-vdW-DF2, but r²SCAN+rVV10 has a magnetic state that is 2 meV an atom lower, which isn't used.", "method": "Plane-wave PAW DFT in our DFT code. rev-vdW-DF2 made the structures and vibrations, from starts that learned potentials proposed, and r²SCAN+rVV10, optB88-vdW and RPBE are single points on those structures. optB88-vdW is close kin to rev-vdW-DF2, so their agreement shows little, and RPBE has no dispersion, so it binds large fragments too weakly. A star marks what is adsorbed. Each fragment is alone in its cell on a clean face, where a film that grows is crowded and rough. Energies are electronic, with no zero-point energy unless they say so. The slab is Rh72, with its lowest 36 atoms held, in a cell of 1.07 nm² by 25 Å, with a dipole correction. Its k-mesh is 2×2 shifted for structures and 3×3 for energies, which are extrapolated from a Gaussian smearing of 0.2 eV. Each energy had a search for lower electronic states. rev-vdW-DF2's also tested for a magnet, and the other methods have spin only where it found one. Wavenumbers are with the slab held still, so by the reduced mass the stretch of a bond to one of its atoms is too low, by up to about half where that atom is much the lighter. Reactants and products are each at their lowest found, and apart, from runs that aren't among those timed here. Atoms count as bonded within 1.22 times the sum of their covalent radii plus 0.1 Å, and hollows of different stacking aren't told apart.", "search": "The learned potential PET-MAD began 18 scans and 40 guesses with the bonds half made, and refined the lowest, which it also tried at 24 other places. Another learned potential climbed from 32 copies of the lowest tops. DFT tried 2 of the lowest paths, and a lower one may exist. Moves between sites and conformers are taken to be faster than the step. One calculator jumped between all these structures, which is the likely cause of any warning on its trajectory's energy.", "known_errors": ["Against 15 barriers of small molecules on Ru, Rh, Ir and NiAl, derived from measurements (three are those of functionals that match molecular beams, one of them RPBE), the mean absolute error was 0.41 eV (46% of the mean size) in rev-vdW-DF2, 0.50 (55%) in r²SCAN+rVV10, 0.35 (39%) in optB88-vdW and 0.16 (18%) in RPBE. On average rev-vdW-DF2 put the 7 from the gas 0.56 eV (77%) too low, the 5 splittings on the surface 0.29 eV (31%) too low and the 3 recombinations 0.28 eV (22%) too high. In rev-vdW-DF2, 29 differences between them of over 0.2 eV (0.87 on average) were 58% off, and 86% had the right sign. So rev-vdW-DF2 missed our pass mark (0.2 eV and 25%, with differences under 50% off and 85% right in sign). RPBE met it. Trends between faces are barely tested. No measured case had a halogen, a precursor or a large ligand, or was on Mo or a silicide.", "A random 162 steps were searched again on PET-MAD alone, about three times as hard and from another seed. In rev-vdW-DF2 its top was over 0.1 eV lower (about 14% of a typical barrier) in 24, and that much higher in 11. Only 10 of the lower ones were converged saddles that lead to the products, and those were at most 0.5 eV lower.", "As a test of the program alone, VASP made r²SCAN+rVV10 single points on the same structures for 1099 steps of smaller fragments without spin. Its barriers differed from our DFT code's by a mean 0.004 eV (0.6% of their mean size), and by at most 0.03."], "outcome": "The top is a saddle that was converged on DFT's forces, with a negative curvature along its mode. DFT relaxations from its two sides gave the structures before and after it. Those could stop at 0.05 eV/Å, so either may be a shelf and no true minimum.", "top_above_the_reactants_eV": {"rev-vdW-DF2": 0.09, "r²SCAN+rVV10": 0.09, "optB88-vdW": 0.11, "RPBE": 0.05, "range": "0.06 eV, of values near zero (0.02 eV without RPBE)"}, "reaction_energy_eV": {"rev-vdW-DF2": -0.99, "r²SCAN+rVV10": -0.93, "optB88-vdW": -1.05, "RPBE": -1.36, "range": "0.43 eV, 40% of their mean size (0.12 eV without RPBE)", "signs": "agree"}, "rates": {"about": "By transition-state theory, at kT/h over the highest in free energy of the top and the two sides, with no tunnelling, diffusion or count of equivalent paths. Where two fragments meet, a constant is per site, and is to be multiplied by both coverages. The adsorbate's atoms vibrate harmonically on a rigid slab, with imaginary modes and those under 50 cm⁻¹ raised to that, which understates the entropy of what is loosely bound.", "°C": [200, 300, 400], "forward": {"rev-vdW-DF2_zero_point_change_to_the_top_eV": -0.1, "rev-vdW-DF2_prefactor_over_the_top_at_300_°C_per_s": "1.2e+13", "log10_rate_constant_per_s": {"rev-vdW-DF2": [13.0, 13.1, 13.1], "r²SCAN+rVV10": [13.0, 13.1, 13.1], "optB88-vdW": [12.9, 13.0, 13.1], "RPBE": [13.0, 13.1, 13.1], "range": [0.1, 0.1, 0.0], "range_without_RPBE": [0.1, 0.1, 0.0]}}, "backward": {"rev-vdW-DF2_zero_point_change_to_the_top_eV": -0.02, "rev-vdW-DF2_prefactor_over_the_top_at_300_°C_per_s": "1.0e+12", "log10_rate_constant_per_s": {"rev-vdW-DF2": [0.6, 2.6, 4.0], "r²SCAN+rVV10": [1.2, 3.1, 4.4], "optB88-vdW": [-0.2, 2.0, 3.5], "RPBE": [-3.4, -0.7, 1.2], "range": [4.6, 3.8, 3.2], "range_without_RPBE": [1.4, 1.1, 0.9]}}}, "in_rev-vdW-DF2": {"apart": {"HCO*": "C to 3 Rh; O to 2 Rh", "CO*": "C to 2 Rh", "H*": "H to 2 Rh"}, "along_the_path": {"before": {"eV_against_the_top_on_the_structures_mesh": -0.08, "parting_C1–H2_Å": 1.16, "bonded": "C to 3 Rh; H to 1 Rh; O to 2 Rh"}, "top": {"eV_against_the_top_on_the_structures_mesh": 0.0, "parting_C1–H2_Å": 1.42, "bonded": "C to 3 Rh; H to 1 Rh; O to 2 Rh"}, "after": {"eV_against_the_top_on_the_structures_mesh": -0.79, "parting_C1–H2_Å": 3.27, "bonded": "C to 3 Rh; H to 3 Rh"}}, "at_the_top": {"bonds_to_the_slab_Å": {"C1–Rh(s)": [2.03, 2.03, 2.15], "H2–Rh(s)": [1.67], "O3–Rh(s)": [2.3, 2.3]}, "own_bonds_Å": {"C1–O3": 1.29}, "bader_charge_e": -0.55, "bader_charges_e": {"C1": 0.47, "H2": 0.01, "O3": -1.03}, "work_function_eV": {"clean": 5.15, "with_it": 5.18}, "d_band_centre_of_the_bonded_atoms_when_clean_eV": -1.76, "largest_move_of_a_slab_atom_Å": 0.17, "wavenumbers_cm-1": "491i 202 283 357 372 476 620 1192 1785", "structure_Å": "C1 0.00 0.00 0.15; H2 0.77 0.94 0.90; O3 -0.58 -0.71 1.07; Rh(s) 0.95 -1.00 -1.34; Rh(s) -1.17 0.73 -1.34; Rh(s) 1.28 1.57 -0.55; Rh(s) -2.62 -1.03 0.06; Rh(s) -0.49 -2.77 0.06"}}, "run_times": ["a search for a fragment's poses with the learned potential PET-MAD (75 atoms): 302 s on 16 vCPUs (Intel Xeon).", "a search for a step's saddles with the learned potential PET-MAD (75 atoms): 1,009 s on 16 vCPUs (AMD EPYC).", "rev-vdW-DF2 search for a saddle and its ends in our DFT code, with the learned potential PET-MAD choosing the steps (75 atoms): 3,513 s on 16 vCPUs (AMD EPYC).", "rev-vdW-DF2 relaxation of a slab in our DFT code (72 atoms): 34 s on 16 vCPUs (AMD EPYC).", "rev-vdW-DF2 single point on a slab in our DFT code, with a search for lower electronic states, 3 runs (72 to 75 atoms): 25 to 968 s each on 16 vCPUs (AMD EPYC, Intel Xeon).", "r²SCAN+rVV10 single point on a slab in our DFT code, with a search for lower electronic states, 2 runs (72 to 75 atoms): 122 to 253 s each on 16 vCPUs (AMD EPYC, Intel Xeon).", "optB88-vdW single point on a slab in our DFT code, with a search for lower electronic states, 2 runs (72 to 75 atoms): 38 to 108 s each on 16 vCPUs (AMD EPYC, Intel Xeon).", "RPBE single point on a slab in our DFT code, with a search for lower electronic states, 2 runs (72 to 75 atoms): 29 to 50 s each on 16 vCPUs (AMD EPYC).", "searches for saddles and their ends with a learned potential, and not DFT (75 atoms): 43 s on one shared H100.", "rev-vdW-DF2 force constants of an adsorbate by finite differences in our DFT code (75 atoms): 960 s on 16 vCPUs (Intel Xeon)."]}